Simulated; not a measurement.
{"formula": "ZnSe", "space_group": "P6_3mc", "property": "electronic permittivity and Born charges", "method": {"name": "HSE06 perturbation theory, with the ions held, on the structure from r²SCAN", "program": "dft", "known_error": "In our tests of HSE06 on 19 crystals without moments, the electronic permittivity was typically 2% from the measured one, and at worst 35% too low."}, "notes": ["The indices and the reflectance, at normal incidence, hold well below the gap and above the vibrations, and the polarisability is by Clausius and Mossotti's relation. A single permittivity is a mean over directions, and the single index and the reflectance follow from the mean electronic permittivity. The principal indices are listed lowest first, and the birefringence is their spread.", "Tensors have x along a and y in the plane of a and b, and a Born tensor is that of the atom at its site's listed position, with a row for each direction of the field.", "The structure's stability wasn't tested in HSE06.", "The remaining notes are on the crystal's structure and ground state.", "The gap in r²SCAN is typically 20 to 30% too narrow, by our tests."], "structure": {"cell": {"a": 4, "c": 6.57}, "sites": [["Zn", "2b", "1/3", "2/3", 0], ["Se", "2b", "1/3", "2/3", 0.374]], "relaxed_in": "r²SCAN", "starting_structure": "a measured one from the Crystallography Open Database"}, "values": {"electronic_permittivity": 5.95, "refractive_index": 2.44, "principal_refractive_indices": [2.431, 2.431, 2.456], "birefringence": 0.025, "reflectance_below_the_gap": 0.175, "electronic_polarisability_Å3_per_formula_unit": 6.77, "electronic_permittivity_tensor": [[5.91, 0, 0], [0, 5.91, 0], [0, 0, 6.03]], "born_charges_e": [{"site": "Zn", "mean": 2.03, "tensor": [[2.0, 0, 0], [0, 2.0, 0], [0, 0, 2.1]]}, {"site": "Se", "mean": -2.03, "tensor": [[-2.0, 0, 0], [0, -2.0, 0], [0, 0, -2.1]]}]}, "measured": ["Measured on ZnSe (F-43m): electronic permittivity 5.7.", "Measured on ZnSe (F-43m): electronic permittivity 5.9.", "Measured on ZnSe (F-43m): refractive index 2.41 (at 10600 nm).", "Measured on ZnSe (zincblende, F-43m): refractive index 2.43 (at 1400 nm, 300 K).", "Measured on ZnSe (F-43m): refractive index 2.4 (at 2500 nm)."], "ground_state": {"method": "r²SCAN", "program": "dft", "energy_above_hull_meV_per_atom": 0, "magnetic_order": "none"}, "run_times": {"this_property": ["HSE06 single point (4 atoms, 75 k-points): 7 s on 16 vCPUs (AMD EPYC).", "HSE06 DFPT permittivity and Born charges with their ground state (4 atoms, 75 k-points, 600-point k-mesh for the field's response in a reduced basis, 18-point k-mesh for the exact exchange in that response): 2.4 min on 16 vCPUs (AMD EPYC).", "Together these used 40 vCPU-minutes."]}}